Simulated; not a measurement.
{"formula": "HoRhGe", "space_group": "Pnma", "property": "orbital make-up of the electronic states", "method": {"name": "r²SCAN, with Löwdin's projections of the states", "program": "our DFT code", "known_error": "In our tests on 61 crystals, our DFT code and VASP agreed within 0.05 eV on a centre and 1 point on a share nine times in ten, but another choice of orbitals often changes a share by 10 to 60% of itself, and typically moves a centre by 0.1 eV, or by 0.3 for an early metal's d and 0.7 for a metal's p."}, "notes": ["Our DFT code projects the states on free atoms' orbitals, made orthogonal by Löwdin's method, and our own script averages over energy, so counts and shares are approximate.", "A shell's centre is the mean energy of the middle 80% of its filled states, over all its element's atoms, and its marks are the means around their 10% and 90% points. Its count includes its share of the bonds, so a formally empty shell has one too.", "Energies are from the Fermi level, and states are counted down to −12 eV, or −17 for Ho 5d, Ge 4s and Ge 4p. A shell may have gaps between its marks, so its centre is a mean and needn't be a level. Weight in a distant band can pull a mark far out, and the centre too.", "Densities of states are of both spins, and are converged to about 5%, except beside narrow peaks and in dips. Those at the Fermi level are averaged over about 0.1 eV, so beside a steep edge they take in its tail.", "The rest of the states lies in shells that aren't named, such as most elements' outer s, or in no orbital, as between the atoms. Most metals' empty p shells aren't projected on, so their neighbours' counts and shares take in part of that weight.", "The d shell of Ho is wide enough to take in part of the neighbours' states, so its weight in the filled states and at the Fermi level can be too high.", "The remaining notes are on the crystal's structure and ground state.", "Ho is calculated as trivalent, with its 4f electrons held in the core, so their moment and levels are left out. Its PAW file is pslibrary's, regenerated with an added f projector that was set by agreement with VASP."], "values": {"filled_shells": {"Ho 5d": {"electrons_per_atom": 2.1, "centre_eV": -2.63, "lower_mark_eV": -7.4, "upper_mark_eV": -0.5}, "Rh 4d": {"electrons_per_atom": 8.3, "centre_eV": -2.74, "lower_mark_eV": -4.4, "upper_mark_eV": -1.2}, "Ge 4s": {"electrons_per_atom": 1.3, "centre_eV": -9.25, "lower_mark_eV": -9.9, "upper_mark_eV": -5.6}, "Ge 4p": {"electrons_per_atom": 2.9, "centre_eV": -3.21, "lower_mark_eV": -5.0, "upper_mark_eV": -0.7}}, "states_at_the_fermi_level_per_eV_per_atom": 0.39, "mean_states_per_eV_per_atom_in_ranges_from_the_fermi_level": {"−1.5 to 0 eV": 0.6, "−0.3 to 0 eV": 0.48, "0 to 0.3 eV": 0.43, "0 to 1.5 eV": 0.49}, "shares_at_the_fermi_level_percent": {"Ho 5d": 35, "Rh 4d": 32, "Ge 4p": 25, "Ge 4s": 2, "the rest": 6}, "states_at_the_fermi_level_per_eV_per_atom_of_its_element": {"Ho 5d": 0.4, "Rh 4d": 0.37, "Ge 4s": 0.024, "Ge 4p": 0.29}}, "structure": {"cell": {"a": 6.877, "b": 4.278, "c": 7.493}, "sites": [["Ho", "4c", 0.0021, 0.25, 0.1964], ["Rh", "4c", 0.1549, 0.25, 0.5679], ["Ge", "4c", 0.2883, 0.25, 0.8953]], "relaxed_in": "r²SCAN", "starting_structure": "a calculated one from the Materials Project"}, "ground_state": {"method": "r²SCAN", "program": "our DFT code", "energy_above_hull_meV_per_atom": 0, "magnetic_order_without_4f_moments": "none"}, "notes_on_the_results": {"notes": ["Within 1.5 eV of the Fermi level the density of states, per eV and atom and averaged over about 0.1 eV, is highest (0.83) at −0.80 eV. Within 1.5 eV of the Fermi level it is lowest (0.36) at +1.40 eV."]}, "run_times": {"this_property": ["Our DFT code, r²SCAN single point with density of states (12 atoms, 200 k-points, 1,350-point k-mesh for the density of states): 34 s on 16 vCPUs (AMD EPYC)."]}}